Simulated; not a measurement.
{"formula": "RbK2TlI4", "space_group": "P2/m", "property": "Bader charges", "method": {"name": "r²SCAN+rVV10, with Bader's analysis of the density", "program": "our DFT code", "known_error": "In our tests on over 100 crystals, our DFT code's and VASP's mean charges of an element differed by 0.01 e in the median, and by about 0.3 e at most, in perchlorates, where our DFT code's match a calculation with all the electrons."}, "notes": ["A Bader charge is not an oxidation state: in a salt it's usually smaller, and in an alloy it also counts how the atoms share the space.", "Our own script averages the atoms' charges, and gives any maximum of the density on a bond between two like atoms of a non-metal or metalloid to those atoms.", "The values leave out spin–orbit coupling.", "The remaining notes are on the crystal's structure and ground state.", "Without spin–orbit coupling, the gap in r²SCAN+rVV10 of a halide of Tl or Pb is typically about 10% too narrow.", "With spin–orbit coupling a gap in r²SCAN+rVV10 is usually too narrow, so it needn't be nearer the real one than the gap without."], "structure": {"cell": {"a": 8.643, "b": 4.989, "c": 8.683, "beta": 109.35}, "sites": [["Rb", "1a", 0, 0, 0], ["K", "1f", 0, 0.5, 0.5], ["K", "1g", 0.5, 0, 0.5], ["Tl", "1e", 0.5, 0.5, 0], ["I", "2m", 0.2539, 0, 0.7457], ["I", "2n", 0.2584, 0.5, 0.2582]], "relaxed_in": "r²SCAN+rVV10", "starting_structure": "a calculated one from the Alexandria database"}, "values": {"mean_charges_e": {"Rb": 0.82, "K": 0.83, "Tl": 0.61, "I": -0.77}, "mean_basin_volumes_Å3": {"Rb": 29.7, "K": 23.0, "Tl": 35.1, "I": 60.3}}, "ground_state": {"method": "r²SCAN+rVV10", "program": "our DFT code", "energy_above_hull_meV_per_atom": 9, "magnetic_order": "none"}, "run_times": {"this_property": ["Our DFT code, r²SCAN+rVV10 single point with Bader charges (8 atoms, 120 k-points): 54 s on 4 vCPUs (Intel Xeon)."]}}